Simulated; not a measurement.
{"formula": "Mg3PdAu2Ga3", "space_group": "P-62m", "property": "surface energy and work function", "of": {"face": "(1 1 -2 0)", "terminations": ["2 Ga, with PdAu2 at 1.01 Å beneath it as cut", "Ga, with 2 Mg at 0.62 Å beneath it as cut"]}, "method": {"name": "r²SCAN on a slab", "program": "dft", "known_error": "In our r²SCAN tests, work functions were 0.2 eV too low on average and up to 0.7 (37 faces of 16 crystals), and five elements' mean surface energies within 21% of measurement; compounds' are untested."}, "notes": ["The surface stress is rough: in our test on one face of a metal, it went from 0.8 to 1.9 N/m with the mesh and the thickness.", "The cut breaks 23.9 Mg–Ga (3.00 to 3.02 Å), 9.6 Au–Ga (2.70 Å), 9.6 Mg–Au (2.83 Å) and 2.4 Mg–Pd (2.81 Å) bonds per nm², for the two new faces together.", "The slab's two sides differ, so its energy and stress are their means, and any pair of numbers is in the order of the terminations.", "The slab is bare and stoichiometric. A learned potential (PET-OMat) chose its cut and starting positions, from which r²SCAN relaxed it, with its middle held. A reconstruction may have been missed, and no other thickness was tried.", "The values leave out spin–orbit coupling."], "values": {"mean_surface_energy_J_per_m2": 1.1, "work_function_eV": [4.27, 3.87], "mean_tensile_surface_stress_averaged_over_directions_N_per_m": 0.5, "outer_atoms_move_out_from_slab_middle_A": [{"Ga": -0.13}, {"Ga": -0.11}]}, "structure": {"cell": {"a": 7.364, "c": 3.284}, "sites": [["Mg", "3f", 0.381, 0, 0], ["Pd", "1a", 0, 0, 0], ["Au", "2d", "1/3", "2/3", 0.5], ["Ga", "3g", 0.7251, 0, 0.5]], "relaxed_in": "r²SCAN", "starting_structure": "a calculated one from the Open Quantum Materials Database", "slab": {"atoms": 27, "thickness_A": 11.0, "surface_cell": {"a": 3.28, "b": 12.75, "gamma": 90.0}}}, "ground_state": {"method": "r²SCAN", "program": "dft", "energy_above_hull_meV_per_atom": 0, "magnetic_order": "none"}, "notes_on_the_results": {"notes": ["Another cut of this face gives 1.14 J/m², as the mean of its two sides."]}, "run_times": {"this_property": ["The learned potential PET-OMat, first guess at the structure, which DFT may not use (9 atoms): 13 s on 4 vCPUs (AMD EPYC).", "The learned potential PET-OMat, screening and relaxations of candidate slabs, 3 runs (at most 112 atoms): from 34 s (1 face) to 2.7 min (10 faces) on 16 vCPUs, summing to 4.8 min.", "r²SCAN relaxation in a fixed cell, 5 runs (cell with vacuum): from 16 s (18 atoms, 55 k-points, 6 steps) to 6.2 min (90 atoms, 15 k-points, 6 steps) on 16 vCPUs (AMD EPYC), summing to 10 min.", "r²SCAN single point, 7 runs: from 26 s (18 atoms, 136 k-points, cell with vacuum) to 5.4 min (90 atoms, 28 k-points, cell with vacuum) on 16 vCPUs, summing to 12 min.", "r²SCAN single point, 3 runs (9 atoms): from 90 s (1,323 k-points) to 1.9 min (1,496 k-points) on 4 vCPUs (Intel Xeon), summing to 5.2 min.", "Together these used 7.7 vCPU-hours.", "These runs were for 5 cuts of its faces together."]}}